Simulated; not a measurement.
{"formula": "Bi4Cu4S9", "space_group": "Pnma", "property": "electric field gradients and quadrupole couplings", "method": {"name": "r²SCAN", "program": "dft", "known_error": "In our tests on 74 crystals, 83 quadrupole couplings of various elements lay typically 10% from the measured ones, and within 25% four times in five, though small ones can be far off."}, "notes": ["The gradients are for atoms at rest. Vzz is the tensor's principal value of largest size. A coupling is the size of eQVzz/h, for the isotope's tabulated quadrupole moment Q (Stone, IAEA, INDC(NDS)-0833, 2021, and for Bi arXiv:2503.19488). A site's number counts its element's sites in the structure's order. The gradients are calculated with harder PAW data than usual, which can change the gradients at elements other than Bi by about a tenth.", "Spin–orbit coupling is left out, which can move the gradients at and beside Bi. In our tests it moved some heavy elements' by next to nothing, and Bi's in Bi₂Se₃ by over half.", "The remaining notes are on the crystal's structure and ground state.", "The ground state's band edges weren't searched for again with spin–orbit coupling, so its gap with that may be too wide. The ground state's two gaps alone don't show whether spin–orbit coupling has inverted the bands.", "r²SCAN puts Cu's and Ag's filled d levels too high, so such a compound's gap is typically 0.6 to 1.1 eV too narrow, and can close.", "With spin–orbit coupling a gap in r²SCAN is usually too narrow, unless the bands are inverted, so it needn't be nearer the real one than the gap without."], "caution": "Some of these results are doubtful; see the notes after them.", "values": {"sites": {"Bi1": {"Vzz_1e21_V_per_m2": -6.14, "asymmetry": 0.33, "Vzz_axis": "towards a neighbouring S", "isotope": "209Bi", "quadrupole_coupling_size_MHz": 62.7, "highest_NQR_line_MHz": 10.4}, "Bi2": {"Vzz_1e21_V_per_m2": -35.0, "asymmetry": 0.14, "Vzz_axis": "at 20° to its shortest bond (to S)", "isotope": "209Bi", "quadrupole_coupling_size_MHz": 357, "highest_NQR_line_MHz": 59.4}, "Bi3": {"Vzz_1e21_V_per_m2": -25.8, "asymmetry": 0.15, "Vzz_axis": "towards a neighbouring S", "isotope": "209Bi", "quadrupole_coupling_size_MHz": 264, "highest_NQR_line_MHz": 43.8}, "Bi4": {"Vzz_1e21_V_per_m2": -18.4, "asymmetry": 0.64, "Vzz_axis": "towards a neighbouring S", "isotope": "209Bi", "quadrupole_coupling_size_MHz": 187, "highest_NQR_line_MHz": 30.2}, "Cu1": {"Vzz_1e21_V_per_m2": 2.98, "asymmetry": 0.86, "isotope": "63Cu", "quadrupole_coupling_size_MHz": 15.9, "highest_NQR_line_MHz": 8.86}, "Cu2": {"Vzz_1e21_V_per_m2": 1.91, "asymmetry": 0.78, "isotope": "63Cu", "quadrupole_coupling_size_MHz": 10.2, "highest_NQR_line_MHz": 5.59}, "Cu3": {"Vzz_1e21_V_per_m2": 1.7, "asymmetry": 0.21, "isotope": "63Cu", "quadrupole_coupling_size_MHz": 9.02, "highest_NQR_line_MHz": 4.54}, "Cu4": {"Vzz_1e21_V_per_m2": 5.99, "asymmetry": 0.18, "isotope": "63Cu", "quadrupole_coupling_size_MHz": 31.9, "highest_NQR_line_MHz": 16.0}, "S1": {"Vzz_1e21_V_per_m2": -2.93, "asymmetry": 0.71, "isotope": "33S", "quadrupole_coupling_size_MHz": 4.92, "highest_NQR_line_MHz": 2.65}, "S2": {"Vzz_1e21_V_per_m2": -4.31, "asymmetry": 0.48, "isotope": "33S", "quadrupole_coupling_size_MHz": 7.23, "highest_NQR_line_MHz": 3.75}, "S3": {"Vzz_1e21_V_per_m2": -5.67, "asymmetry": 0.18, "isotope": "33S", "quadrupole_coupling_size_MHz": 9.51, "highest_NQR_line_MHz": 4.78}, "S4": {"Vzz_1e21_V_per_m2": 7.78, "asymmetry": 0.81, "isotope": "33S", "quadrupole_coupling_size_MHz": 13.1, "highest_NQR_line_MHz": 7.2}, "S5": {"Vzz_1e21_V_per_m2": 19.6, "asymmetry": 0.08, "isotope": "33S", "quadrupole_coupling_size_MHz": 32.8, "highest_NQR_line_MHz": 16.4}, "S6": {"Vzz_1e21_V_per_m2": 21.1, "asymmetry": 0.08, "isotope": "33S", "quadrupole_coupling_size_MHz": 35.4, "highest_NQR_line_MHz": 17.7}, "S7": {"Vzz_1e21_V_per_m2": -5.6, "asymmetry": 0.18, "isotope": "33S", "quadrupole_coupling_size_MHz": 9.4, "highest_NQR_line_MHz": 4.72}, "S8": {"Vzz_1e21_V_per_m2": 6.89, "asymmetry": 0.4, "isotope": "33S", "quadrupole_coupling_size_MHz": 11.6, "highest_NQR_line_MHz": 5.93}, "S9": {"Vzz_1e21_V_per_m2": 4.31, "asymmetry": 0.14, "isotope": "33S", "quadrupole_coupling_size_MHz": 7.24, "highest_NQR_line_MHz": 3.63}}}, "structure": {"cell": {"a": 31.896, "b": 3.924, "c": 11.616}, "sites": [["Bi", "4c", 0.0275, 0.25, 0.1302], ["Bi", "4c", 0.2205, 0.25, 0.8524], ["Bi", "4c", 0.3918, 0.25, 0.2644], ["Bi", "4c", 0.4097, 0.25, 0.896], ["Cu", "4c", 0.0153, 0.25, 0.5816], ["Cu", "4c", 0.1362, 0.25, 0.1122], ["Cu", "4c", 0.1947, 0.25, 0.5657], ["Cu", "4c", 0.3053, 0.25, 0.6575], ["S", "4c", 0.0203, 0.25, 0.3691], ["S", "4c", 0.0303, 0.25, 0.8842], ["S", "4c", 0.0857, 0.25, 0.6089], ["S", "4c", 0.1435, 0.25, 0.9195], ["S", "4c", 0.154, 0.25, 0.4027], ["S", "4c", 0.1899, 0.25, 0.2473], ["S", "4c", 0.2628, 0.25, 0.5068], ["S", "4c", 0.3165, 0.25, 0.1733], ["S", "4c", 0.4023, 0.25, 0.6683]], "relaxed_in": "r²SCAN", "starting_structure": "a measured one from the Crystallography Open Database"}, "ground_state": {"method": "r²SCAN", "program": "dft", "energy_above_hull_meV_per_atom": 17, "magnetic_order": "none"}, "notes_on_the_results": {"notes": ["By Löwdin's projections, Bi2's p orbital along the axis of Vzz holds 0.83 electrons, and the two across it 0.72 each on average; Bi3's p orbital along the axis of Vzz holds 0.78 electrons, and the two across it 0.72 each on average; Bi4's p orbital along the axis of Vzz holds 0.76 electrons, and the two across it 0.73 each on average. These counts move charge from anions to cations, so they compare only between sites with like neighbours, and to about 0.03 electron. In our tests an imbalance of under 0.2 electron followed the gradient poorly.", "Where the asymmetry is near 1, Vzz's sign and axis say little.", "The remaining notes are on the crystal's structure and ground state.", "Learned potentials relaxed some other structures of this formula and put them higher, and DFT didn't calculate them, so one may still be lower."]}, "run_times": {"this_property": ["r²SCAN single point with electric field gradients (68 atoms, 30 k-points, 800 eV cutoff): 4.9 min on 16 vCPUs (AMD EPYC).", "r²SCAN single point (68 atoms, 30 k-points): 2.4 min on 16 vCPUs (AMD EPYC).", "Together these used 2.0 vCPU-hours."]}}